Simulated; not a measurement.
{"film": "hydrogenated amorphous silicon carbide (SiC:H) with 42% H", "gas": "H₂O", "bond": "Si–H", "reaction": "Si–H + H₂O → Si–OH + H₂", "method": "Plane-wave PAW DFT in VASP 6.6.1, at Γ, in fixed periodic cells with one molecule and no spin. The learned potential PET-MAD, with D3(BJ), proposed paths from each bond's roomiest sides, chose the bonds that DFT repeats, and chose the optimiser's steps. r²SCAN+rVV10 converged every minimum and saddle on its own forces at 400 eV, and relaxed down both sides of each saddle. Vibrations, and the energies that an outcome or a doubt quotes, are also at those settings. The other energies are single points at those structures, at 600 eV and with harder PAW datasets for most non-metals, in r²SCAN+rVV10, r²SCAN, rev-vdW-DF2 and PBE0-D3(BJ), of which the last three may prefer other structures. The top and the products were also tried as a triplet and with opposed spins, in r²SCAN+rVV10.", "cells": "The film is modelled by 5 periodic cells, with no surface, which were chosen from 12 for a low energy and a wide gap. Each was built from chosen groups, with no dangling bond, by Wooten, Winer and Weaire's bond switching on our own rough springs, at a chosen 1.95 g/cm³, so its chemistry is assumed, and a deposited film has more defects. The learned potential PET-MAD-S 1.6 then relaxed each, with or without a brief anneal, and kept whichever of 70 or more local disturbances lowered it, and r²SCAN+rVV10 relaxed it to zero stress. This record uses 3 of them, with their atoms relaxed again in VASP.", "atoms_in_a_cell": {"Si": 40, "C": 44, "H": 60}, "check_against_measurements": "These reactions missed our check against the literature, which is thin, and covers only H₂O and H₂ at Si–O, Ge–O, Si–Si and Si–N. With zero-point energies, r²SCAN+rVV10's lowest energies of reaction were 0.5 to 1.6 eV under four measured enthalpies, in silica, a sodium silicate and amorphous silicon, with one sign right. That mean error of 1.1 eV, or 530% of their size, misses both our first mark of 35% and the looser 0.3 eV that replaced it. Looking afterwards, we found each measured value between our lowest and typical ones, so these quickly made cells' most strained bonds are probably weaker than those that such measurements see. Only two of three measured orders were right, as H₂ came out harder to free from silicon than from its nitride. Two barriers met their mark of 25% on average, which says little: H₂'s release from silicon was 36% too high, and SiO₂'s typical barrier for H₂O matched a value that a model only extrapolates from the growth of cracks.", "known_errors": "In 14 such reactions of small molecules, all four functionals put the top too low against CCSD(T), by 0.16 to 0.23 eV on average (12 to 18%). So their agreement doesn't bound the error, and a rate may be 10³ to 10⁴ times too high at 25 °C, though tunnelling would raise the true one. Their energies of reaction were 0.03 to 0.05 eV off (4 to 8%). At 26 bonds in films, none of them a sulphide or selenide, our second DFT code agreed in r²SCAN+rVV10 to about 0.01 eV (1 to 2%). So did a 2×2×2 mesh, but for In₂O₃ and silicon's Si–Si, where it was 0.05 to 0.08 eV higher (3 to 13%). The search can miss the molecule's lowest pose near a bond, which leaves a barrier too low. The rest is by the learned potential. In a cell twice as wide, tops moved by 0.05 eV on average (3%) and products by 0.08 eV (13%), mostly down. The choice of random bonds leaves a typical value unsure by about 0.2 eV (11% of a top, and 27% of an energy of reaction), and a lowest value depends on these cells' few most strained bonds. In eight cases of silicon's compounds with no metal, a search with twice the effort moved no lowest or median top or energy of reaction by over 0.07 eV (7% of their mean size).", "definitions": "The molecule H–Y splits across one of the film's bonds M–X, to give M–Y and X–H. Here M is Si, X is H, and Y is the molecule's O. Energies over the free gas include the strain of making room in a cell of fixed volume, which a surface would spare, and which can outweigh the bonds' own energies in a dense film or for a large molecule. The molecule reacts alone, inside the film. A second molecule, a surface, a charge or a radical can lower the barrier greatly. Other reactions, as where H goes to an atom that isn't bonded to M, weren't searched, and may be easier or end lower. These products too may lie lower once they have moved further apart. The top is the path's highest saddle, and the barrier counts from the lowest minimum found before it, which is usually the intact molecule near the bond or bound to M. Its way through the film to that minimum isn't included, and may be the slower step. The potential also proposed other forms of the molecule and of the products near the path's two ends, and the ways between those and the path weren't followed. The energy of reaction is that of the products' lowest form found, with the molecule that leaves taken to the gas. Where the film relaxed lower once the gas was taken away, energies count from that. Rates are for one bond, by harmonic transition-state theory, with no tunnelling or back reaction. Only the molecule, M, X and X's own H vibrate, none more softly than 60 cm⁻¹. A prefactor goes with the barrier as given, and so holds the zero-point term. The rate at 1 bar is the rate once there times the chance that a molecule is there, in equilibrium with an ideal gas, and free energies have each gas at 1 bar. The film needn't last at these temperatures.", "search": "The cells have 54 such bonds. The potential searched 24 at random, and 24 more whose tops or products were their cell's lowest in a quicker look at the rest. At the random ones it found a saddle at 24. Those counts aren't DFT's.", "summary_eV": {"the lowest top over the free gas": {"r²SCAN+rVV10": 1.15, "r²SCAN": 1.37, "rev-vdW-DF2": 1.19, "PBE0-D3(BJ)": 1.29}, "the barrier at the bond with the lowest top": {"r²SCAN+rVV10": 1.44, "r²SCAN": 1.44, "rev-vdW-DF2": 1.35, "PBE0-D3(BJ)": 1.5}, "the lowest energy of reaction": {"r²SCAN+rVV10": -1.06, "r²SCAN": -0.97, "rev-vdW-DF2": -0.97, "PBE0-D3(BJ)": -0.9}, "a typical top over the free gas": {"r²SCAN+rVV10": 2.01, "r²SCAN": 2.24, "rev-vdW-DF2": 2.04, "PBE0-D3(BJ)": 2.09, "note": "It's over 3 bonds."}, "a typical barrier": {"r²SCAN+rVV10": 2.32, "r²SCAN": 2.33, "rev-vdW-DF2": 2.24, "PBE0-D3(BJ)": 2.34, "note": "It's over 3 bonds."}, "a typical energy of reaction": {"r²SCAN+rVV10": -0.78, "r²SCAN": -0.67, "rev-vdW-DF2": -0.68, "PBE0-D3(BJ)": -0.61, "note": "It's over 3 bonds."}}, "methods_agree_on": {"the sign of the lowest energy of reaction": true, "the sign of a typical energy of reaction": true, "the order of the bonds' tops": true, "the order of their energies of reaction": true}, "bonds": [{"cell": 1, "atoms_M_and_X": [13, 99], "chosen_for": "being typical", "outcome": "The path has one saddle.", "over_the_free_gas_and_the_bare_film_eV": {"before the top": {"r²SCAN+rVV10": -0.35, "r²SCAN": -0.14, "rev-vdW-DF2": -0.26, "PBE0-D3(BJ)": -0.31}, "top": {"r²SCAN+rVV10": 2.3, "r²SCAN": 2.53, "rev-vdW-DF2": 2.28, "PBE0-D3(BJ)": 2.4}, "products": {"r²SCAN+rVV10": -0.75, "r²SCAN": -0.64, "rev-vdW-DF2": -0.65, "PBE0-D3(BJ)": -0.58}}, "barrier_eV": {"r²SCAN+rVV10": 2.65, "r²SCAN": 2.68, "rev-vdW-DF2": 2.54, "PBE0-D3(BJ)": 2.7}, "r²SCAN+rVV10": {"zero-point_energies_to_add_eV": {"before the top": 0.06, "top": 0.02, "products": -0.16}, "top's_imaginary_wavenumber_with_the_rest_of_the_film_held_per_cm": 334, "bare_film": {"M's_neighbours_Å": "H 1.48, C 1.87, C 1.89, C 1.90", "X's_neighbours_Å": "Si 1.48", "distances_Å": {"M–X": 1.48}, "Bader_charges": {"M": 2.72, "X": -0.67}, "gap_at_Γ_eV": {"r²SCAN+rVV10": 3.16, "PBE0-D3(BJ)": 4.57}}, "before the top": {"distances_Å": {"M–X": 1.48, "M–Y": 6.35, "Y–H": 0.97, "X–H": 5.62}, "Bader_charges": {"M": 2.72, "X": -0.67, "Y": -1.26, "H": 0.62}, "Y's_neighbours_Å": "H 0.97, H 0.97", "gap_at_Γ_eV": {"r²SCAN+rVV10": 3.15, "PBE0-D3(BJ)": 4.56}}, "top": {"distances_Å": {"M–X": 2.12, "M–Y": 1.95, "Y–H": 1.0, "X–H": 1.51}, "Bader_charges": {"M": 2.72, "X": -0.65, "Y": -1.37, "H": 0.64}, "other_bonds_changed": {"made": {"Si–H(X)": 1}}, "gap_at_Γ_eV": {"r²SCAN+rVV10": 2.56, "PBE0-D3(BJ)": 3.89}}, "products": {"distances_Å": {"M–Y": 1.66}, "Bader_charges": {"M": 2.88, "Y": -1.46}, "Y's_neighbours_Å": "H 0.97, Si 1.66", "gap_at_Γ_eV": {"r²SCAN+rVV10": 3.17, "PBE0-D3(BJ)": 4.59}}, "atoms_about_M_at_the_top_Å": "Si(M) 0.00 0.00 0.00; C -0.82 -1.66 0.31; C 1.73 -0.71 0.29; C -0.21 0.72 -1.74; O(Y) -0.11 0.70 1.82; H(X) -0.82 1.95 0.18; H(H) -0.60 1.55 1.62; H -2.25 0.75 0.46; H 2.12 -0.39 1.26; H -0.61 0.13 2.44; H 1.46 1.92 1.00; Si 0.93 -2.42 0.49; Si 0.13 2.56 -1.09; Si -1.65 -2.16 -1.28; C 1.41 2.79 0.34; H -2.87 1.65 -1.72; H 2.69 1.06 2.58; C -1.18 -1.52 3.42; H -1.11 -0.48 3.76; H -2.31 3.16 -1.47; H -0.53 3.63 2.01; C -1.34 3.63 -1.62; Si 0.70 4.15 1.33; H 1.27 0.92 4.32; H -1.38 4.53 -0.99; H -3.00 2.70 2.71", "rates": {"25 °C": {"log10_prefactor_per_s": 12.4, "log10_rate_once_there_per_s": -32.4, "log10_rate_at_1_bar_per_s": -34.2, "its_range_over_the_methods": [-38.1, -33.8], "free_energy_of_reaction_eV": -0.77}, "400 °C": {"log10_prefactor_per_s": 11.7, "log10_rate_once_there_per_s": -8.1, "log10_rate_at_1_bar_per_s": -12.5, "its_range_over_the_methods": [-14.2, -12.3], "free_energy_of_reaction_eV": -0.66}, "900 °C": {"log10_prefactor_per_s": 11.5, "log10_rate_once_there_per_s": 0.1, "log10_rate_at_1_bar_per_s": -4.9, "its_range_over_the_methods": [-5.9, -4.8], "free_energy_of_reaction_eV": -0.57}}}}, {"cell": 1, "atoms_M_and_X": [22, 95], "chosen_for": "being typical", "outcome": "The path has one saddle.", "over_the_free_gas_and_the_bare_film_eV": {"before the top": {"r²SCAN+rVV10": -0.35, "r²SCAN": -0.14, "rev-vdW-DF2": -0.26, "PBE0-D3(BJ)": -0.31}, "top": {"r²SCAN+rVV10": 1.89, "r²SCAN": 2.1, "rev-vdW-DF2": 1.94, "PBE0-D3(BJ)": 1.95}, "products": {"r²SCAN+rVV10": -0.9, "r²SCAN": -0.79, "rev-vdW-DF2": -0.79, "PBE0-D3(BJ)": -0.72}}, "barrier_eV": {"r²SCAN+rVV10": 2.24, "r²SCAN": 2.25, "rev-vdW-DF2": 2.2, "PBE0-D3(BJ)": 2.25}, "r²SCAN+rVV10": {"zero-point_energies_to_add_eV": {"before the top": 0.07, "top": 0.0, "products": -0.15}, "top's_imaginary_wavenumber_with_the_rest_of_the_film_held_per_cm": 640, "bare_film": {"M's_neighbours_Å": "H 1.48, C 1.85, C 1.87, C 1.89", "X's_neighbours_Å": "Si 1.48", "distances_Å": {"M–X": 1.48}, "Bader_charges": {"M": 2.75, "X": -0.66}, "gap_at_Γ_eV": {"r²SCAN+rVV10": 3.16, "PBE0-D3(BJ)": 4.57}}, "before the top": {"distances_Å": {"M–X": 1.48, "M–Y": 5.4, "Y–H": 0.97, "X–H": 4.02}, "Bader_charges": {"M": 2.75, "X": -0.66, "Y": -1.25, "H": 0.62}, "Y's_neighbours_Å": "H 0.97, H 0.97", "gap_at_Γ_eV": {"r²SCAN+rVV10": 3.15, "PBE0-D3(BJ)": 4.56}}, "top": {"distances_Å": {"M–X": 1.64, "M–Y": 1.91, "Y–H": 1.07, "X–H": 1.26}, "Bader_charges": {"M": 2.83, "X": -0.64, "Y": -1.35, "H": 0.56}, "gap_at_Γ_eV": {"r²SCAN+rVV10": 3.19, "PBE0-D3(BJ)": 4.6}}, "products": {"distances_Å": {"M–Y": 1.66}, "Bader_charges": {"M": 2.92, "Y": -1.46}, "Y's_neighbours_Å": "H 0.97, Si 1.66", "gap_at_Γ_eV": {"r²SCAN+rVV10": 3.19, "PBE0-D3(BJ)": 4.6}}, "atoms_about_M_at_the_top_Å": "Si(M) 0.00 0.00 0.00; H(X) 0.83 -0.04 -1.42; C -0.47 -1.74 -0.29; C 1.53 0.59 0.91; H(H) -0.08 0.77 -1.74; O(Y) -0.95 1.12 -1.22; C -1.35 0.07 1.50; H -0.80 2.07 -1.00; H 2.37 0.66 0.22; H 1.38 1.59 1.31; Si -1.49 -1.81 1.27; H 0.20 2.76 -0.06; Si 0.86 -2.81 0.45; H 2.26 1.31 -2.05; H -2.52 -0.17 -2.28; H 0.85 1.33 -3.05; H -3.16 1.36 -0.20; C 1.83 1.80 -2.93; H 0.30 -0.31 -4.00; H -0.48 2.02 -4.40", "rates": {"25 °C": {"log10_prefactor_per_s": 13.0, "log10_rate_once_there_per_s": -24.8, "log10_rate_at_1_bar_per_s": -26.7, "its_range_over_the_methods": [-30.3, -26.7], "free_energy_of_reaction_eV": -0.9}, "400 °C": {"log10_prefactor_per_s": 12.2, "log10_rate_once_there_per_s": -4.5, "log10_rate_at_1_bar_per_s": -9.1, "its_range_over_the_methods": [-10.7, -9.1], "free_energy_of_reaction_eV": -0.78}, "900 °C": {"log10_prefactor_per_s": 11.9, "log10_rate_once_there_per_s": 2.3, "log10_rate_at_1_bar_per_s": -2.9, "its_range_over_the_methods": [-3.9, -2.9], "free_energy_of_reaction_eV": -0.67}}}}, {"cell": 2, "atoms_M_and_X": [19, 96], "chosen_for": "being typical", "outcome": "The path has one saddle.", "over_the_free_gas_and_the_bare_film_eV": {"before the top": {"r²SCAN+rVV10": -0.22, "r²SCAN": 0.0, "rev-vdW-DF2": -0.08, "PBE0-D3(BJ)": -0.15}, "top": {"r²SCAN+rVV10": 1.85, "r²SCAN": 2.07, "rev-vdW-DF2": 1.91, "PBE0-D3(BJ)": 1.92}, "products": {"r²SCAN+rVV10": -0.69, "r²SCAN": -0.58, "rev-vdW-DF2": -0.59, "PBE0-D3(BJ)": -0.53}}, "barrier_eV": {"r²SCAN+rVV10": 2.07, "r²SCAN": 2.07, "rev-vdW-DF2": 1.99, "PBE0-D3(BJ)": 2.07}, "r²SCAN+rVV10": {"zero-point_energies_to_add_eV": {"before the top": 0.08, "top": -0.03, "products": -0.15}, "top's_imaginary_wavenumber_with_the_rest_of_the_film_held_per_cm": 1073, "bare_film": {"M's_neighbours_Å": "H 1.48, C 1.92, C 1.93, C 2.03", "X's_neighbours_Å": "Si 1.48", "distances_Å": {"M–X": 1.48}, "Bader_charges": {"M": 2.59, "X": -0.66}, "gap_at_Γ_eV": {"r²SCAN+rVV10": 3.07, "PBE0-D3(BJ)": 4.47}}, "before the top": {"distances_Å": {"M–X": 1.48, "M–Y": 4.99, "Y–H": 0.97, "X–H": 3.24}, "Bader_charges": {"M": 2.58, "X": -0.66, "Y": -1.25, "H": 0.6}, "Y's_neighbours_Å": "H 0.97, H 0.97", "gap_at_Γ_eV": {"r²SCAN+rVV10": 3.11, "PBE0-D3(BJ)": 4.48}}, "top": {"distances_Å": {"M–X": 1.79, "M–Y": 1.94, "Y–H": 1.2, "X–H": 1.01}, "Bader_charges": {"M": 2.66, "X": -0.52, "Y": -1.31, "H": 0.43}, "gap_at_Γ_eV": {"r²SCAN+rVV10": 3.0, "PBE0-D3(BJ)": 4.41}}, "products": {"distances_Å": {"M–Y": 1.66}, "Bader_charges": {"M": 2.76, "Y": -1.46}, "Y's_neighbours_Å": "H 0.97, Si 1.66", "gap_at_Γ_eV": {"r²SCAN+rVV10": 3.07, "PBE0-D3(BJ)": 4.47}}, "atoms_about_M_at_the_top_Å": "Si(M) 0.00 0.00 0.00; H(X) -1.17 1.34 0.22; H(H) -1.72 0.54 0.51; C 1.07 -1.11 1.17; O(Y) -1.68 -0.64 0.73; C 1.21 1.56 0.00; C -0.55 -0.48 -1.90; H -2.17 -1.08 0.02; H -0.49 0.73 2.36; Si 0.20 -0.48 2.87; Si 2.43 0.96 -1.37; Si -1.93 0.86 -2.15; Si 0.27 2.95 -0.86; H -1.27 -2.79 -0.73; H -2.92 0.54 -1.10; C -0.93 -3.43 0.10; C -1.24 2.61 -2.14; H -1.97 -1.20 2.81; H -0.20 2.72 2.50; H -2.06 2.81 1.36; C -1.17 -1.59 3.44; H -2.84 -2.31 1.98; H -3.14 1.94 2.44; C -3.08 2.79 1.75", "rates": {"25 °C": {"log10_prefactor_per_s": 14.0, "log10_rate_once_there_per_s": -20.9, "log10_rate_at_1_bar_per_s": -25.5, "its_range_over_the_methods": [-29.3, -25.5], "free_energy_of_reaction_eV": -0.7}, "400 °C": {"log10_prefactor_per_s": 12.9, "log10_rate_once_there_per_s": -2.6, "log10_rate_at_1_bar_per_s": -8.6, "its_range_over_the_methods": [-10.3, -8.6], "free_energy_of_reaction_eV": -0.58}, "900 °C": {"log10_prefactor_per_s": 12.5, "log10_rate_once_there_per_s": 3.6, "log10_rate_at_1_bar_per_s": -2.6, "its_range_over_the_methods": [-3.6, -2.6], "free_energy_of_reaction_eV": -0.46}}}}, {"cell": 2, "atoms_M_and_X": [23, 102], "chosen_for": "a low top", "outcome": "The path has one saddle. The barrier counts from another minimum of the molecule's, which lies 0.04 eV under the path's start.", "over_the_free_gas_and_the_bare_film_eV": {"before the top": {"r²SCAN+rVV10": -0.29, "r²SCAN": -0.07, "rev-vdW-DF2": -0.16, "PBE0-D3(BJ)": -0.21}, "top": {"r²SCAN+rVV10": 1.15, "r²SCAN": 1.37, "rev-vdW-DF2": 1.19, "PBE0-D3(BJ)": 1.29}, "products": {"r²SCAN+rVV10": -1.0, "r²SCAN": -0.88, "rev-vdW-DF2": -0.9, "PBE0-D3(BJ)": -0.81}}, "barrier_eV": {"r²SCAN+rVV10": 1.44, "r²SCAN": 1.44, "rev-vdW-DF2": 1.35, "PBE0-D3(BJ)": 1.5}, "r²SCAN+rVV10": {"zero-point_energies_to_add_eV": {"before the top": 0.08, "top": -0.03, "products": -0.14}, "top's_imaginary_wavenumber_with_the_rest_of_the_film_held_per_cm": 1100, "bare_film": {"M's_neighbours_Å": "H 1.49, C 1.85, C 1.93, C 1.97", "X's_neighbours_Å": "Si 1.49", "distances_Å": {"M–X": 1.49}, "Bader_charges": {"M": 2.66, "X": -0.67}, "gap_at_Γ_eV": {"r²SCAN+rVV10": 3.07, "PBE0-D3(BJ)": 4.47}}, "before the top": {"distances_Å": {"M–X": 1.5, "M–Y": 3.19, "Y–H": 0.97, "X–H": 3.0}, "Bader_charges": {"M": 2.67, "X": -0.68, "Y": -1.23, "H": 0.6}, "Y's_neighbours_Å": "H 0.97, H 0.97", "gap_at_Γ_eV": {"r²SCAN+rVV10": 3.06, "PBE0-D3(BJ)": 4.46}}, "top": {"distances_Å": {"M–X": 1.76, "M–Y": 1.94, "Y–H": 1.2, "X–H": 1.03}, "Bader_charges": {"M": 2.74, "X": -0.52, "Y": -1.3, "H": 0.44}, "gap_at_Γ_eV": {"r²SCAN+rVV10": 3.07, "PBE0-D3(BJ)": 4.47}}, "products": {"distances_Å": {"M–Y": 1.67}, "Bader_charges": {"M": 2.83, "Y": -1.45}, "Y's_neighbours_Å": "H 0.97, Si 1.67", "gap_at_Γ_eV": {"r²SCAN+rVV10": 3.07, "PBE0-D3(BJ)": 4.47}}, "atoms_about_M_at_the_top_Å": "Si(M) 0.00 0.00 0.00; H(X) 0.14 -0.28 -1.73; H(H) -0.81 0.11 -1.68; C -0.93 -0.24 1.61; C 1.03 1.61 -0.20; O(Y) -1.61 0.57 -0.91; C 0.86 -1.81 0.25; H -1.41 -1.22 1.52; H 2.38 -0.09 0.41; H -2.34 -0.07 -0.81; H -1.73 0.47 1.79; H -1.56 -2.12 -1.06; Si -0.16 -2.69 -1.03; Si 1.84 1.79 1.50; Si 2.57 1.29 -1.41; C 2.90 -0.66 -1.69; C 0.61 -2.46 -2.72; H -1.26 2.89 -2.03; H -0.20 -2.08 -3.35; H 1.34 -0.11 -3.74; Si 1.99 -1.33 -3.24; H -1.41 1.11 -3.68; H -2.56 -0.89 -3.09", "rates": {"25 °C": {"log10_prefactor_per_s": 14.3, "log10_rate_once_there_per_s": -10.0, "log10_rate_at_1_bar_per_s": -13.5, "its_range_over_the_methods": [-17.4, -13.5], "free_energy_of_reaction_eV": -1.0}, "400 °C": {"log10_prefactor_per_s": 13.1, "log10_rate_once_there_per_s": 2.3, "log10_rate_at_1_bar_per_s": -3.2, "its_range_over_the_methods": [-4.9, -3.2], "free_energy_of_reaction_eV": -0.88}, "900 °C": {"log10_prefactor_per_s": 12.7, "log10_rate_once_there_per_s": 6.5, "log10_rate_at_1_bar_per_s": 0.6, "its_range_over_the_methods": [-0.4, 0.6], "free_energy_of_reaction_eV": -0.76}}}}, {"cell": 3, "atoms_M_and_X": [37, 87], "chosen_for": "a low top", "outcome": "The path has one saddle.", "over_the_free_gas_and_the_bare_film_eV": {"before the top": {"r²SCAN+rVV10": -0.43, "r²SCAN": -0.24, "rev-vdW-DF2": -0.36, "PBE0-D3(BJ)": -0.37}, "top": {"r²SCAN+rVV10": 1.19, "r²SCAN": 1.39, "rev-vdW-DF2": 1.24, "PBE0-D3(BJ)": 1.26}, "products": {"r²SCAN+rVV10": -1.02, "r²SCAN": -0.92, "rev-vdW-DF2": -0.91, "PBE0-D3(BJ)": -0.86}}, "barrier_eV": {"r²SCAN+rVV10": 1.61, "r²SCAN": 1.63, "rev-vdW-DF2": 1.6, "PBE0-D3(BJ)": 1.63}, "r²SCAN+rVV10": {"zero-point_energies_to_add_eV": {"before the top": 0.05, "top": -0.04, "products": -0.16}, "top's_imaginary_wavenumber_with_the_rest_of_the_film_held_per_cm": 875, "bare_film": {"M's_neighbours_Å": "H 1.49, C 1.86, C 1.90, C 1.92", "X's_neighbours_Å": "Si 1.49", "distances_Å": {"M–X": 1.49}, "Bader_charges": {"M": 2.72, "X": -0.67}, "gap_at_Γ_eV": {"r²SCAN+rVV10": 2.92, "PBE0-D3(BJ)": 4.32}}, "before the top": {"distances_Å": {"M–X": 1.49, "M–Y": 3.79, "Y–H": 0.97, "X–H": 3.16}, "Bader_charges": {"M": 2.72, "X": -0.66, "Y": -1.23, "H": 0.61}, "Y's_neighbours_Å": "H 0.97, H 0.97", "gap_at_Γ_eV": {"r²SCAN+rVV10": 2.93, "PBE0-D3(BJ)": 4.33}}, "top": {"distances_Å": {"M–X": 1.8, "M–Y": 1.86, "Y–H": 1.08, "X–H": 1.24}, "Bader_charges": {"M": 2.82, "X": -0.6, "Y": -1.37, "H": 0.56}, "gap_at_Γ_eV": {"r²SCAN+rVV10": 2.98, "PBE0-D3(BJ)": 4.38}}, "products": {"distances_Å": {"M–Y": 1.65}, "Bader_charges": {"M": 2.9, "Y": -1.47}, "Y's_neighbours_Å": "H 0.97, Si 1.65", "gap_at_Γ_eV": {"r²SCAN+rVV10": 2.95, "PBE0-D3(BJ)": 4.35}}, "atoms_about_M_at_the_top_Å": "Si(M) 0.00 0.00 0.00; H(X) -0.70 -0.30 1.63; O(Y) -1.46 -1.14 -0.14; C -0.73 1.75 0.11; C 0.36 -0.12 -1.86; C 1.67 -0.51 0.74; H(H) -1.40 -1.05 0.94; H -1.74 1.46 0.47; H -1.31 -2.05 -0.46; H -0.57 -0.11 -2.44; H 0.89 -1.04 -2.14; Si 2.64 1.09 0.69; Si 1.53 -1.21 2.52; H 0.22 2.10 2.69; H -0.17 -0.11 4.02; H -0.93 -3.83 -1.10; H -2.86 -2.87 0.75; C 0.85 -0.50 4.11", "rates": {"25 °C": {"log10_prefactor_per_s": 13.1, "log10_rate_once_there_per_s": -14.2, "log10_rate_at_1_bar_per_s": -14.4, "its_range_over_the_methods": [-17.4, -14.4], "free_energy_of_reaction_eV": -1.04}, "400 °C": {"log10_prefactor_per_s": 12.0, "log10_rate_once_there_per_s": -0.1, "log10_rate_at_1_bar_per_s": -3.2, "its_range_over_the_methods": [-4.7, -3.2], "free_energy_of_reaction_eV": -0.94}, "900 °C": {"log10_prefactor_per_s": 11.6, "log10_rate_once_there_per_s": 4.7, "log10_rate_at_1_bar_per_s": 0.7, "its_range_over_the_methods": [-0.2, 0.7], "free_energy_of_reaction_eV": -0.86}}}}, {"cell": 3, "atoms_M_and_X": [38, 89], "chosen_for": "low products", "outcome": "The path has one saddle. The barrier counts from another minimum of the molecule's, which lies 0.06 eV under the path's start.", "over_the_free_gas_and_the_bare_film_eV": {"before the top": {"r²SCAN+rVV10": -0.43, "r²SCAN": -0.23, "rev-vdW-DF2": -0.35, "PBE0-D3(BJ)": -0.37}, "top": {"r²SCAN+rVV10": 1.5, "r²SCAN": 1.71, "rev-vdW-DF2": 1.52, "PBE0-D3(BJ)": 1.58}, "products": {"r²SCAN+rVV10": -1.06, "r²SCAN": -0.97, "rev-vdW-DF2": -0.97, "PBE0-D3(BJ)": -0.9}}, "barrier_eV": {"r²SCAN+rVV10": 1.92, "r²SCAN": 1.94, "rev-vdW-DF2": 1.87, "PBE0-D3(BJ)": 1.94}, "r²SCAN+rVV10": {"zero-point_energies_to_add_eV": {"before the top": 0.07, "top": -0.03, "products": -0.15}, "top's_imaginary_wavenumber_with_the_rest_of_the_film_held_per_cm": 877, "bare_film": {"M's_neighbours_Å": "H 1.49, C 1.85, C 1.88, C 1.91", "X's_neighbours_Å": "Si 1.49", "distances_Å": {"M–X": 1.49}, "Bader_charges": {"M": 2.74, "X": -0.67}, "gap_at_Γ_eV": {"r²SCAN+rVV10": 2.92, "PBE0-D3(BJ)": 4.32}}, "before the top": {"distances_Å": {"M–X": 1.5, "M–Y": 4.63, "Y–H": 0.97, "X–H": 3.27}, "Bader_charges": {"M": 2.74, "X": -0.67, "Y": -1.25, "H": 0.6}, "Y's_neighbours_Å": "H 0.97, H 0.97", "gap_at_Γ_eV": {"r²SCAN+rVV10": 2.92, "PBE0-D3(BJ)": 4.32}}, "top": {"distances_Å": {"M–X": 1.74, "M–Y": 1.92, "Y–H": 1.09, "X–H": 1.18}, "Bader_charges": {"M": 2.8, "X": -0.59, "Y": -1.35, "H": 0.55}, "gap_at_Γ_eV": {"r²SCAN+rVV10": 2.88, "PBE0-D3(BJ)": 4.28}}, "products": {"distances_Å": {"M–Y": 1.65}, "Bader_charges": {"M": 2.91, "Y": -1.47}, "Y's_neighbours_Å": "H 0.97, Si 1.65", "gap_at_Γ_eV": {"r²SCAN+rVV10": 2.93, "PBE0-D3(BJ)": 4.33}}, "atoms_about_M_at_the_top_Å": "Si(M) 0.00 0.00 0.00; H(X) -0.45 1.04 -1.31; C 1.64 -0.20 -0.90; C 0.39 -0.47 1.81; C -1.40 -1.22 -0.43; O(Y) -0.51 1.74 0.64; H(H) -0.49 1.85 -0.45; H 1.49 0.34 -1.83; H -0.49 -0.13 2.37; H -2.01 -1.27 0.48; H 0.19 2.23 1.11; Si -0.50 -2.85 -0.58; H -2.06 -0.05 2.17; H -3.07 0.73 -0.03; Si -2.51 -0.84 -1.95; H -2.42 0.63 -2.16; H -0.17 0.53 -3.27; H 1.31 3.13 -0.36; H -1.26 2.45 2.97; H -2.39 3.37 0.52", "rates": {"25 °C": {"log10_prefactor_per_s": 13.9, "log10_rate_once_there_per_s": -18.6, "log10_rate_at_1_bar_per_s": -19.3, "its_range_over_the_methods": [-22.8, -19.3], "free_energy_of_reaction_eV": -1.08}, "400 °C": {"log10_prefactor_per_s": 12.9, "log10_rate_once_there_per_s": -1.5, "log10_rate_at_1_bar_per_s": -5.5, "its_range_over_the_methods": [-7.1, -5.5], "free_energy_of_reaction_eV": -0.96}, "900 °C": {"log10_prefactor_per_s": 12.5, "log10_rate_once_there_per_s": 4.3, "log10_rate_at_1_bar_per_s": -0.6, "its_range_over_the_methods": [-1.5, -0.6], "free_energy_of_reaction_eV": -0.86}}}}], "run_times": ["r²SCAN+rVV10 relaxation of the film alone, in VASP, 3 runs (144 atoms): 176 to 213 s each on 16 vCPUs (AMD EPYC, Intel Xeon).", "a search for the reaction's paths with the learned potential PET-MAD and D3(BJ), 3 runs (147 atoms): 3,708 to 4,859 s each on 8 vCPUs (AMD EPYC).", "r²SCAN+rVV10 search for the saddle and its two sides, in VASP, with the learned potential PET-MAD choosing the steps, 6 runs (147 atoms): 1,952 to 2,721 s each on 16 vCPUs (AMD EPYC, Intel Xeon).", "r²SCAN+rVV10 relaxation of the products, in VASP, with the learned potential PET-MAD choosing the steps, 12 runs (145 atoms): 164 to 340 s each on 16 vCPUs (AMD EPYC, Intel Xeon).", "single points in r²SCAN+rVV10, then rev-vdW-DF2, then r²SCAN, then PBE0-D3(BJ), in VASP, 23 runs (2 to 147 atoms): 158 to 1,525 s each on 16 vCPUs (AMD EPYC, Intel Xeon).", "r²SCAN+rVV10 vibrations of the reacting atoms, by finite differences, in VASP, 24 runs (144 to 147 atoms): 422 to 1,801 s each on 16 vCPUs (AMD EPYC, Intel Xeon).", "r²SCAN+rVV10 single points with no spin, opposed spins and as a triplet, in VASP, 12 runs (145 to 147 atoms): 384 to 658 s each on 16 vCPUs (AMD EPYC, Intel Xeon).", "r²SCAN+rVV10 relaxation of the film once the gas is taken out, in VASP, with the learned potential PET-MAD choosing the steps, 6 runs (144 atoms): 216 to 315 s each on 16 vCPUs (AMD EPYC, Intel Xeon).", "r²SCAN+rVV10 relaxation and vibrations of the free gas, in VASP, 2 runs (2 to 3 atoms): 198 to 507 s each on 16 vCPUs (AMD EPYC, Intel Xeon)."]}